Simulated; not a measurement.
{"material": "amorphous SiO₂/largely crystalline HfO₂ with an oxide layer of 50% Be and 50% V, at 10.9×10¹⁴ cations/cm²", "family": "thinner and thicker dipole layers between amorphous silica and largely crystalline hafnia", "design": {"dopant": "V", "codopant": "Be", "share": 50, "cations": 12}, "added_cations_1e14_per_cm2": {"Be": 5.44, "V": 5.44}, "method": "Learned potentials made this structure. NEP89 quenched the two films, and PET-MAD relaxed them, and then, with every mass set to 25 u, melted the middle of the stack at 5000 K, held it at 3200 K for 4.5 ps, cooled it to 1400 K in 9 ps and then to 100 K, and relaxed it. r²SCAN at 500 eV (PAW, Γ point, dipole correction) then relaxed it for up to 12 steps, towards 0.12 eV/Å. Atoms tagged 0 stayed where the potentials put them, and those tagged 2 moved as one body. The undoped stacks' and crystalline oxides' values were calculated beforehand in the DFT code, with the same PAW files. A threshold shift is the vacuum step of a blank, which is the same stack with a layer of HfO₂, less this stack's. The blank's layer has as many cations as this one. What HSE06 adds to the blank is taken from a blank with eight. No cell was tested for whether bonds still join the silica to the hafnia.", "check_against_measurements": "At this dose the method failed its check. With La, Al and Y, mean shifts from the blank were 0.37 V off, where predicting no shift gives 0.29, though the three came out in the measured order. From the stack with no layer, which wasn't the check's zero, they were 0.20 V off. The measured values were interpolated or scaled from other doses, and the other elements and quantities are unchecked at this one. No measured shift was compared for Be. No measured shift was compared for V.", "limits": "There is no silicon channel, gate metal or fixed charge, and the layer was put at the interface by hand. The potentials have no explicit long-range electrostatics. PET-MAD's energies favour large dipoles more than r²SCAN's do, so it probably exaggerates differences between layers. The slab's free faces can set its gap. The melt's height is fixed by an assumed volume for each oxide, which the added thickness mostly repeats.", "note": "This is one small glass. Its step scatters from glass to glass by 0.6 to 1.2 V, depending on the layer, so only the mean of many is a prediction. A state's shares are as the DFT code divides it among the atoms, and another division would give other shares.", "zero_of_the_shifts": "The blank only adds HfO₂ to HfO₂, which should shift nothing, yet its vacuum step lies 0.41 ± 0.05 V from that of the stack with no layer, for an unknown cause. So the zero of these shifts is unsure by about that much, and those from the blank were mostly more negative than the measured ones. This layer's mean shift is negative from the blank and positive from the stack with no layer, so the calculation doesn't show which way it moves a threshold.", "threshold_shift_of_all_cells_V": {"mean": -0.042, "standard_error": 0.078, "cells": 124, "mean_from_the_stack_with_no_layer": 0.357}, "r2SCAN": {"vacuum_step_hafnia_less_silica_eV": -0.901, "slab_gap_eV": 2.028, "highest_filled_state_shares": {"O": 0.95, "Si": 0.0, "Hf": 0.05, "Be": 0.0, "V": 0.0}, "lowest_empty_state_shares": {"O": 0.25, "Si": 0.02, "Hf": 0.0, "Be": 0.0, "V": 0.73}, "threshold_shift_V": -1.046, "largest_force_left_eV_per_angstrom": 0.058, "dopants": {"Be": {"effective_coordination_number": 3.05, "oxygen_bond_angstrom": 1.573, "share_of_its_oxygens_on_Si": 0.0, "share_of_its_oxygens_on_Hf": 0.53}, "V": {"effective_coordination_number": 3.94, "oxygen_bond_angstrom": 1.718, "share_of_its_oxygens_on_Si": 0.08, "share_of_its_oxygens_on_Hf": 0.54}}, "Si_O_Si_bridges": 46, "oxygens_on_one_Si": 4, "O_O_bonds": 0}, "structure_from_the_learned_potentials": {"cell_angstrom": [10.5, 10.5, 30.0], "elements": "O O O O O Si O Si O O O O Si O Si O Si O Si O O O O Si O Si Si Si O Si O O O Si O Si Si O Si Si O O Si O O Si O Si O O O O O O O Si Si O O O O Si O O O O O O Si O O Si O O O O Hf O Hf Hf Hf Hf O O O O O O O Hf O O O O O O Hf O Hf Hf O O O O O O Hf O O O O Hf O Hf O O O Hf O Hf O O O O Hf O O O O O Hf Hf Hf O O Hf Hf O O Hf O Hf Hf Hf O O Be Be O O O Be V O O O O O Be V V V V O O Be O O O V O O O Be O O O", "tags": "111010001010100110011111111010010001111111010010001100111010000001000010112111222221212221211121221211112122112121212222221122122212111112112112111111111111111111111111111111111", "positions_angstrom": [[4.176, 1.931, 10.159], [2.491, 7.736, 9.958], [5.563, 6.157, 11.358], [7.817, 4.798, 8.026], [10.366, 4.187, 12.19], [1.522, 1.25, 6.275], [5.402, 3.393, 7.769], [4.64, 0.647, 6.406], [3.713, 10.033, 14.474], [2.52, 8.545, 5.455], [4.033, 4.65, 9.826], [1.077, 5.396, 6.756], [4.505, 0.466, 9.502], [9.558, 6.74, 7.987], [8.636, 4.002, 6.87], [9.528, 0.934, 9.358], [2.664, 7.682, 11.576], [3.071, 0.876, 6.161], [10.462, 2.067, 8.628], [3.469, 9.026, 12.067], [9.755, 6.93, 11.77], [7.52, 6.727, 9.694], [3.773, 1.113, 12.535], [9.442, 5.373, 11.598], [10.28, 1.589, 11.716], [10.343, 8.32, 12.339], [2.991, 10.277, 13.038], [1.106, 8.886, 6.172], [7.86, 5.45, 12.024], [4.436, 5.568, 5.774], [0.708, 10.421, 5.712], [0.614, 3.008, 9.766], [4.964, 9.688, 5.772], [10.241, 6.297, 6.568], [1.336, 2.779, 5.669], [6.645, 9.774, 11.59], [4.323, 5.184, 11.318], [7.898, 0.27, 11.35], [3.635, 2.399, 11.613], [9.459, 0.426, 10.923], [3.16, 6.142, 11.896], [9.525, 5.055, 10.016], [2.011, 4.146, 6.302], [10.152, 9.477, 11.189], [1.316, 8.785, 7.799], [4.153, 4.334, 8.254], [2.159, 2.997, 11.739], [5.995, 3.208, 6.245], [0.04, 7.7, 5.79], [4.352, 5.691, 7.395], [1.37, 7.84, 12.478], [5.326, 7.577, 14.407], [7.597, 3.036, 6.139], [9.241, 5.176, 5.9], [3.084, 10.181, 9.398], [0.583, 2.945, 11.375], [7.066, 6.676, 11.242], [9.753, 3.099, 7.611], [7.136, 8.225, 11.665], [5.626, 4.54, 5.38], [3.855, 8.33, 7.694], [4.02, 8.399, 6.064], [4.667, 7.1, 5.328], [5.421, 1.825, 5.64], [1.115, 1.322, 7.82], [5.58, 10.142, 10.407], [2.792, 3.655, 7.655], [5.012, 0.698, 7.99], [2.661, 8.774, 8.716], [3.067, 4.83, 5.26], [4.608, 3.702, 12.163], [8.626, 5.834, 8.956], [7.799, 1.715, 16.068], [5.759, 0.476, 21.076], [2.201, 1.985, 24.739], [6.139, 3.06, 20.622], [4.16, 9.729, 20.493], [1.503, 9.244, 16.28], [7.451, 8.382, 24.312], [2.199, 5.796, 23.217], [0.45, 8.384, 24.314], [0.451, 3.132, 24.314], [7.451, 6.909, 22.924], [8.776, 8.484, 20.416], [0.45, 9.634, 22.73], [8.03, 2.412, 18.559], [0.451, 1.661, 22.924], [5.702, 7.238, 24.738], [0.451, 4.384, 22.731], [7.371, 4.677, 20.611], [9.198, 9.676, 24.685], [7.832, 0.12, 18.913], [0.511, 5.384, 18.966], [9.805, 8.763, 13.775], [9.2, 1.985, 24.738], [9.302, 5.67, 21.032], [3.951, 8.382, 24.315], [7.45, 1.66, 22.924], [9.531, 1.031, 17.76], [5.7, 5.796, 23.216], [4.349, 8.784, 16.452], [0.257, 2.51, 18.922], [5.586, 5.491, 21.093], [2.636, 7.414, 17.795], [2.2, 7.236, 24.74], [1.973, 3.017, 14.618], [5.7, 0.547, 23.214], [9.2, 7.236, 24.739], [10.365, 7.182, 17.358], [2.198, 5.377, 21.165], [3.948, 4.382, 22.733], [0.229, 9.682, 20.655], [7.45, 9.633, 22.728], [2.369, 6.643, 19.657], [3.948, 9.632, 22.731], [3.998, 2.448, 19.216], [2.198, 9.677, 24.688], [2.2, 0.547, 23.215], [0.451, 6.91, 22.925], [9.2, 0.548, 23.213], [5.7, 1.986, 24.739], [5.7, 4.428, 24.69], [2.056, 2.937, 20.712], [5.455, 2.457, 16.486], [7.45, 3.132, 24.314], [3.951, 1.66, 22.925], [3.251, 10.191, 18.616], [3.95, 6.909, 22.928], [7.448, 4.383, 22.731], [2.197, 4.427, 24.691], [4.184, 3.706, 17.506], [9.201, 5.797, 23.215], [7.498, 1.549, 20.522], [2.466, 2.559, 17.246], [9.241, 0.516, 21.121], [2.084, 1.576, 19.199], [4.052, 3.954, 20.665], [9.2, 4.426, 24.688], [2.15, 0.193, 20.936], [10.415, 10.445, 14.684], [5.701, 9.678, 24.687], [0.25, 3.957, 20.525], [9.481, 6.905, 19.248], [3.95, 3.132, 24.315], [8.852, 3.157, 20.82], [3.427, 7.963, 20.553], [0.459, 5.739, 17.374], [6.119, 1.484, 15.476], [5.798, 8.737, 19.648], [7.946, 8.043, 18.085], [6.137, 10.371, 15.609], [5.786, 3.471, 13.54], [5.291, 9.362, 14.609], [0.09, 1.712, 16.135], [8.096, 4.296, 16.598], [5.983, 9.906, 13.079], [4.093, 5.236, 16.102], [0.714, 7.847, 20.019], [7.905, 1.749, 14.421], [7.207, 3.026, 17.152], [7.44, 8.972, 19.324], [2.944, 8.975, 17.248], [1.25, 3.073, 16.027], [1.466, 0.038, 13.382], [0.438, 0.029, 18.837], [7.163, 5.367, 17.562], [3.606, 5.033, 19.006], [7.939, 5.639, 18.895], [5.921, 4.847, 14.185], [5.396, 6.023, 15.292], [9.622, 9.839, 16.563], [6.089, 4.223, 18.07], [0.734, 4.676, 16.34], [0.094, 8.623, 16.815], [6.534, 6.304, 16.462], [9.057, 1.008, 13.918], [6.45, 2.193, 14.024]]}, "structure_after_r2SCAN": {"cell_angstrom": [10.5, 10.5, 30.0], "elements": "O O O O O Si O Si O O O O Si O Si O Si O Si O O O O Si O Si Si Si O Si O O O Si O Si Si O Si Si O O Si O O Si O Si O O O O O O O Si Si O O O O Si O O O O O O Si O O Si O O O O Hf O Hf Hf Hf Hf O O O O O O O Hf O O O O O O Hf O Hf Hf O O O O O O Hf O O O O Hf O Hf O O O Hf O Hf O O O O Hf O O O O O Hf Hf Hf O O Hf Hf O O Hf O Hf Hf Hf O O Be Be O O O Be V O O O O O Be V V V V O O Be O O O V O O O Be O O O", "tags": "111010001010100110011111111010010001111111010010001100111010000001000010112111222221212221211121221211112122112121212222221122122212111112112112111111111111111111111111111111111", "positions_angstrom": [[4.178, 1.946, 10.16], [2.495, 7.767, 9.982], [5.583, 6.144, 11.311], [7.817, 4.798, 8.026], [10.398, 4.231, 12.184], [1.522, 1.25, 6.275], [5.402, 3.393, 7.769], [4.64, 0.647, 6.406], [3.772, 10.121, 14.506], [2.52, 8.545, 5.455], [4.011, 4.66, 9.823], [1.077, 5.396, 6.756], [4.503, 0.478, 9.505], [9.558, 6.74, 7.987], [8.636, 4.002, 6.87], [9.53, 0.941, 9.362], [2.685, 7.723, 11.603], [3.071, 0.876, 6.161], [10.462, 2.067, 8.628], [3.493, 9.063, 12.105], [9.782, 6.978, 11.8], [7.54, 6.748, 9.699], [3.806, 1.156, 12.547], [9.466, 5.423, 11.613], [10.276, 1.626, 11.713], [10.371, 8.372, 12.372], [3.036, 10.326, 13.071], [1.106, 8.886, 6.172], [7.886, 5.501, 12.04], [4.436, 5.568, 5.774], [0.708, 10.421, 5.712], [0.613, 3.022, 9.758], [4.964, 9.688, 5.772], [10.241, 6.297, 6.568], [1.336, 2.779, 5.669], [6.64, 9.804, 11.611], [4.322, 5.203, 11.312], [7.911, 0.277, 11.358], [3.651, 2.431, 11.617], [9.467, 0.448, 10.932], [3.19, 6.186, 11.91], [9.528, 5.086, 10.033], [2.011, 4.146, 6.302], [10.186, 9.515, 11.207], [1.316, 8.785, 7.799], [4.153, 4.334, 8.254], [2.166, 3.01, 11.731], [5.995, 3.208, 6.245], [0.04, 7.7, 5.79], [4.352, 5.691, 7.395], [1.396, 7.883, 12.515], [5.355, 7.677, 14.462], [7.597, 3.036, 6.139], [9.241, 5.176, 5.9], [3.084, 10.191, 9.388], [0.59, 2.974, 11.369], [7.071, 6.7, 11.243], [9.753, 3.099, 7.611], [7.103, 8.247, 11.676], [5.626, 4.54, 5.38], [3.855, 8.33, 7.694], [4.02, 8.399, 6.064], [4.667, 7.1, 5.328], [5.421, 1.825, 5.64], [1.115, 1.322, 7.82], [5.579, 10.168, 10.421], [2.792, 3.655, 7.655], [5.012, 0.698, 7.99], [2.661, 8.774, 8.716], [3.067, 4.83, 5.26], [4.612, 3.738, 12.161], [8.626, 5.834, 8.956], [7.877, 1.84, 16.112], [5.881, 0.547, 21.135], [2.306, 2.05, 24.807], [6.256, 3.147, 20.665], [4.268, 9.818, 20.553], [1.629, 9.352, 16.357], [7.556, 8.447, 24.38], [2.304, 5.861, 23.284], [0.556, 8.448, 24.382], [0.556, 3.197, 24.382], [7.556, 6.974, 22.992], [8.855, 8.586, 20.433], [0.555, 9.699, 22.797], [8.137, 2.537, 18.615], [0.556, 1.726, 22.992], [5.807, 7.302, 24.806], [0.556, 4.449, 22.799], [7.483, 4.769, 20.671], [9.304, 9.741, 24.753], [7.966, 0.234, 18.952], [0.627, 5.486, 19.014], [9.839, 8.852, 13.8], [9.305, 2.05, 24.806], [9.419, 5.758, 21.083], [4.056, 8.447, 24.383], [7.555, 1.724, 22.992], [9.651, 1.16, 17.815], [5.805, 5.861, 23.284], [4.459, 8.9, 16.504], [0.357, 2.613, 18.953], [5.696, 5.565, 21.156], [2.743, 7.505, 17.862], [2.305, 7.3, 24.808], [2.103, 3.124, 14.658], [5.804, 0.612, 23.281], [9.305, 7.3, 24.807], [10.49, 7.299, 17.413], [2.295, 5.464, 21.224], [4.053, 4.447, 22.801], [0.343, 9.783, 20.714], [7.555, 9.698, 22.796], [2.486, 6.742, 19.728], [4.053, 9.697, 22.798], [4.105, 2.549, 19.275], [2.303, 9.742, 24.756], [2.305, 0.612, 23.282], [0.556, 6.975, 22.993], [9.306, 0.612, 23.281], [5.805, 2.051, 24.806], [5.805, 4.493, 24.758], [2.145, 3.021, 20.766], [5.554, 2.583, 16.554], [7.555, 3.196, 24.382], [4.056, 1.725, 22.993], [3.344, 10.296, 18.675], [4.055, 6.973, 22.996], [7.553, 4.448, 22.799], [2.302, 4.492, 24.759], [4.276, 3.818, 17.579], [9.306, 5.861, 23.283], [7.61, 1.628, 20.595], [2.566, 2.675, 17.29], [9.346, 0.593, 21.187], [2.189, 1.682, 19.257], [4.174, 4.044, 20.736], [9.305, 4.49, 24.755], [2.256, 0.275, 20.997], [10.444, 10.538, 14.715], [5.806, 9.742, 24.755], [0.356, 4.06, 20.588], [9.591, 7.011, 19.296], [4.056, 3.196, 24.383], [8.963, 3.245, 20.881], [3.585, 8.038, 20.609], [0.59, 5.854, 17.429], [6.212, 1.606, 15.545], [5.886, 8.877, 19.611], [8.061, 8.152, 18.083], [6.206, 10.497, 15.643], [5.842, 3.566, 13.593], [5.35, 9.463, 14.672], [0.192, 1.818, 16.151], [8.182, 4.42, 16.668], [6.013, 9.978, 13.106], [4.163, 5.364, 16.181], [0.822, 7.945, 20.1], [7.972, 1.869, 14.483], [7.298, 3.154, 17.227], [7.541, 9.08, 19.318], [3.055, 9.07, 17.322], [1.358, 3.176, 16.059], [1.511, 0.097, 13.412], [0.541, 0.133, 18.891], [7.248, 5.495, 17.633], [3.723, 5.133, 19.082], [8.032, 5.764, 18.956], [5.932, 4.951, 14.204], [5.456, 6.127, 15.348], [9.731, 9.948, 16.605], [6.19, 4.338, 18.143], [0.864, 4.781, 16.392], [0.208, 8.74, 16.87], [6.609, 6.394, 16.505], [9.112, 1.123, 13.951], [6.516, 2.302, 14.079]]}, "run_times": ["melt and quench of 2 cells with the learned potential PET-MAD, 64 runs (177 atoms): 2,160 to 5,797 s each on 4 vCPUs (AMD EPYC, Intel Xeon).", "r²SCAN relaxation, 128 runs (177 atoms): 133 to 955 s each on 16 vCPUs (AMD EPYC, Intel Xeon).", "HSE06 single point, 4 runs (177 atoms): 702 to 1,275 s each on 16 vCPUs (AMD EPYC, Intel Xeon)."]}